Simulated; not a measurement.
{"formula": "BaSrTi2O6", "space_group": "Fm-3m", "property": "the gap in a hybrid whose share of exact exchange follows the crystal's screening", "method": {"name": "a dielectric-dependent hybrid, starting from the crystal as relaxed in r²SCAN", "program": "dft", "run_in": "DD-r²SCANH with spin–orbit coupling", "in_general": "DD-r²SCANH is r²SCAN with a share 1/ε∞ of exact exchange at every range. Elements beyond Ni bring spin–orbit coupling, except beside some lanthanides. Zero-point motion, narrowing wide gaps by up to 1 eV, is omitted. Allowing for both, over 39 solids (Riemelmoser et al., 2026, Nat. Commun. 17, 8323) its mean error was 0.1 eV for gaps under 4.5 eV and 0.4 above. HSE06 rivals it only below 2 eV. The DFT code gives the permittivity and the levels, and our own scripts find the band edges among them.", "caveats": ["This hybrid has no fitted number, but its authors chose r²SCAN as its base by agreement with measured band gaps, and this crystal may have been among those compared.", "The real crystal has Ba and Sr at random. This is an ordered cubic model of it, in which they alternate."]}, "notes": ["The DFT code calculated the crystal as relaxed in r²SCAN, with no atom moved, in the dielectric-dependent hybrid DD-r²SCANH, which here is r²SCAN with 17.1% exact exchange at every range.", "That share is the inverse of the electronic permittivity, which by perturbation theory in r²SCAN is 5.84."], "values": {"band_gap_by_DD-r²SCANH_in_eV": 3.61, "excess_of_the_least_direct_gap_over_the_band_gap_by_DD-r²SCANH_in_eV": 0, "electronic_permittivity_by_r²SCAN": 5.84}, "structure": {"cell": {"a": 7.905}, "sites": [["Ba", "4a", 0, 0, 0], ["Sr", "4b", 0.5, 0.5, 0.5], ["Ti", "8c", 0.25, 0.25, 0.25], ["O", "24d", 0, 0.25, 0.25]], "relaxed_in": "r²SCAN", "starting_structure": "a guess, made by putting Sr on some of the Ba sites of a supercell of BaTiO3"}, "notes_on_the_results": {"notes": ["Band gap in DD-r²SCANH, with spin–orbit coupling: 3.61 eV, direct, at Γ. Without the coupling the band gap is 3.63 eV."]}, "run_times": {"this_calculation": ["r²SCAN DFPT permittivity and Born charges with their ground state (10 atoms, 5×5×5 k-mesh, 5×5×5 k-mesh for the density and further k-points of its own for the field's response): 27 s on 4 vCPUs (Intel Xeon).", "r²SCAN-based global hybrid single point (10 atoms, 4×4×4 k-mesh): 10 s on 16 vCPUs (Intel Xeon).", "r²SCAN+SOC single point with band energies (10 atoms, 4×4×4 k-mesh, with a search for the band edges over many further k-points): 6 s on 16 vCPUs (AMD EPYC).", "r²SCAN-based global hybrid+SOC single point (10 atoms, 4×4×4 k-mesh): 45 s on 16 vCPUs (AMD EPYC).", "Together these used 18 vCPU-minutes."]}}